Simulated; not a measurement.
{"formula": "Ba2PbB6O12", "space_group": "R-3c", "property": "refractive index and optical absorption", "method": {"name": "r²SCAN by independent particles, moved to HSE06's gap, without excitons, local fields, phonons or spin–orbit coupling", "program": "dft", "known_error": "In our tests on 54 crystals with direct gaps over 1.2 eV, it missed the refractive index measured below the gap by 3% on average, while Abbe numbers were about a quarter too high, and absorption near the edge was often only half the measured."}, "notes": ["If p, d or f levels of Pb form a band edge, spin–orbit coupling mixes them, which can brighten a weak or forbidden transition, though not one that parity forbids, and can shrink the spread between polarisations.", "The onsets share the error of HSE06's gap. In our tests on 56 compounds of Tl, Pb or Bi, HSE06 without spin–orbit coupling missed the measured gap by 0.5 eV on average, and was usually too wide.", "Coordinates of k are in the reciprocal axes of the conventional cell.", "The remaining notes are on the crystal's structure and ground state.", "The gap in r²SCAN is typically 20 to 30% too narrow, by our tests.", "With spin–orbit coupling a gap in r²SCAN is usually too narrow, so it needn't be nearer the real one than the gap without."], "caution": "Some of these results are doubtful; see the notes after them.", "values": {"refractive_index_at_long_wavelengths": 1.72, "electronic_permittivity": 2.94, "refractive_index_at_589_nm": 1.74, "refractive_index_at_589_nm_by_polarisation": {"across c": 1.76, "along c": 1.68}, "birefringence_at_long_wavelengths": 0.076, "birefringence_at_589_nm": 0.08, "abbe_number": 46, "onset_of_direct_absorption_at_1_per_μm_eV": 5.59, "onset_above_band_gap_eV": 0.16, "onset_of_direct_absorption_at_10_per_μm_eV": 5.63, "direct_absorption_at_589_nm_per_μm": 0, "efficiency_of_an_ideal_solar_cell_0.5_μm_thick_by_direct_absorption_percent": 0.0}, "structure": {"cell": {"a": 7.225, "c": 37.337}, "sites": [["Ba", "12c", 0, 0, 0.1484], ["Pb", "6a", 0, 0, 0.25], ["B", "36f", 0.0389, 0.2134, 0.4599], ["O", "36f", 0.0067, 0.2638, 0.7961], ["O", "36f", 0.0372, 0.2069, 0.5413]], "relaxed_in": "r²SCAN", "starting_structure": "a calculated one from the Materials Project"}, "ground_state": {"method": "r²SCAN", "program": "dft", "energy_above_hull_meV_per_atom": 9, "magnetic_order": "none"}, "notes_on_the_results": {"notes": ["Every transition is moved up by 0.82 eV, which makes the least direct gap 5.59 eV, as in HSE06. The band gap in HSE06 is 5.42 eV, and without phonons nothing is absorbed between the two.", "The transition across r²SCAN's least direct gap, at the zone-boundary point k = (0, 0.5, 1), is weak: its Kane energy 2|p|²/m is 0.86 eV, as a mean over polarisations (1.3 across c and 0.00 along c). The first transition at that point whose mean Kane energy is 1 eV or more lies 1.65 eV higher. But absorption is strong just above that gap, so the transition across the least direct gap doesn't describe the edge.", "Some polarisation reaches 1 per μm at 5.59 eV, and at 6.29 eV all of them do, a spread of 0.70 eV. By axis, it is first reached at 5.59 eV across c and 6.29 eV along c.", "Up to 13 eV, the mean ε₂, smoothed, has peaks of 1.6 at 6.3 eV, 3.1 at 10.0 eV and 3.1 at 10.9 eV.", "Spin–orbit coupling, which is left out, narrows the least direct gap by 0.42 eV, and may move the onsets by as much."]}, "run_times": {"this_property": ["HSE06 single point with band energies (42 atoms, 16 k-points, bands at 2 k-points): 45 s on 16 vCPUs (AMD EPYC).", "r²SCAN single point with independent-particle optics, 2 runs (42 atoms, 32 k-points): 37 s (1 k-point for the optics, 98 empty bands) and 29 min (142 empty bands) on 4 vCPUs (AMD EPYC).", "Together these used 2.2 vCPU-hours."]}}